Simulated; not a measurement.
{"formula": "TaNi3", "space_group": "P2_1/m", "property": "relaxed structure and ground state", "method": {"name": "r²SCAN0", "program": "dft", "in_general": "The crystal is relaxed with density functional theory in a plane-wave PAW code, using r²SCAN0, a hybrid of r²SCAN with a quarter of exact exchange, with spin. DFT starts from a learned potential's guess (PET-MAD or PET-OMat) where that lies near the starting structure, and from the starting structure too where the guess goes far. A few collinear magnetic orders are tried wherever a moment survives, and the relaxation keeps the starting symmetry unless such an order lowers it. All this is at 0 K, for perfectly ordered crystals, without zero-point energy, spin–orbit coupling, a Hubbard U or long-range dispersion forces. Here r²SCAN relaxes each crystal first and searches its magnetic orders. r²SCAN0 then relaxes it again on a coarser k-mesh, and its energy is corrected to the usual mesh by the change that r²SCAN shows between the two. In HSE06, where we tested it, that leaves an error of about 2 meV per atom in an insulator, and up to 20 in a metal. Where both functionals give a crystal no moments and a gap of over 0.15 eV, and r²SCAN shows that the coarser mesh displaces its structure, that is corrected in the same way.", "caveats": ["Elemental Ni's magnetic order and energy are in doubt, since its d orbitals have several states. In our tests in HSE06, a ferromagnet of lower symmetry lay 0.05 eV per atom below the cubic one that was compared.", "In a magnetic alloy or element, r²SCAN0 has several states of the d orbitals, and one of lower symmetry may lie below this one. In our tests in HSE06 one did in four of eight such metals, by 0.04 to 0.21 eV per atom."]}, "notes": ["In a magnetic alloy or element, r²SCAN0 has several states of the d orbitals, and one of lower symmetry may lie below this one. In our tests in HSE06 one did in four of eight such metals, by 0.04 to 0.21 eV per atom.", "r²SCAN0 began from r²SCAN's result, and ran on a coarser k-mesh. Its energy is corrected to the usual mesh by the change that r²SCAN shows between the two, which in a metal leaves it uncertain by 5 to 20 meV per atom.", "Elemental Ni's magnetic order and energy are in doubt, since its d orbitals have several states. In our tests in HSE06, a ferromagnet of lower symmetry lay 0.05 eV per atom below the cubic one that was compared."], "values": {"volume_Å3_per_atom": 12.17, "density_g_per_cm3": 12.18, "formation_energy_eV_per_atom": -0.198, "band_gap_eV": 0.0, "magnetic_order": "ferrimagnetic", "net_spin_moment_μB_per_formula_unit": 0.01, "largest_atomic_spin_moment_μB": 0.96}, "structure": {"cell": {"a": 4.404, "b": 5.226, "c": 8.574, "beta": 99.37}, "sites": [["Ta", "2e", 0.1283, 0.25, 0.3758], ["Ta", "2e", 0.276, 0.25, 0.8705], ["Ni", "2e", 0.7058, 0.25, 0.1221], ["Ni", "2e", 0.8508, 0.25, 0.6214], ["Ni", "4f", 0.2128, 0.0002, 0.1241], ["Ni", "4f", 0.3749, 0.5042, 0.6285]], "relaxed_in": "r²SCAN0", "starting_structure": "a calculated one from the Materials Project", "before_relaxation": {"space_group": "P2_1/m", "cell": {"a": 4.5, "b": 5.078, "c": 8.564, "beta": 100.88}, "sites": [["Ta", "2e", 0.1125, 0.25, 0.3782], ["Ta", "2e", 0.2895, 0.25, 0.8725], ["Ni", "2e", 0.7021, 0.25, 0.1266], ["Ni", "2e", 0.8658, 0.25, 0.6238], ["Ni", "4f", 0.2058, 0.0013, 0.1232], ["Ni", "4f", 0.3859, 0.5026, 0.6267]]}}, "notes_on_the_results": {"notes": ["Relaxed TaNi₃: space group P2_1/m, 16 atoms in the primitive cell, 12.17 Å³ per atom, 12.18 g/cm³", "Neighbours: Ta1 has 12 Ni at 2.54 to 2.62 Å [anticuboctahedron]. Ta2 has 12 Ni at 2.53 to 2.63 Å [cuboctahedron]. Ni1 has 8 Ni at 2.54 to 2.58 Å and 4 Ta (2 at 2.61, 1 at 2.62 and 1 at 2.63 Å) [cuboctahedron]. Ni2 has 8 Ni at 2.49 to 2.66 Å and 4 Ta (2 at 2.60 and 2 at 2.61 Å) [anticuboctahedron]. Ni3 has 4 Ta (1 at 2.53, 1 at 2.59 and 2 at 2.60 Å) and 8 Ni at 2.54 to 2.61 Å [cuboctahedron]. Ni4 has 8 Ni at 2.49 to 2.66 Å and 4 Ta (1 at 2.54, 2 at 2.56 and 1 at 2.62 Å) [anticuboctahedron]. The shortest Ta–Ta distance is 3.64 Å.", "Formation energy: −0.198 eV per atom, from bcc Ta (space group Im-3m) and fcc Ni (space group Fm-3m, antiferromagnetic in the lowest state that our search found in r²SCAN0, unlike the real metal).", "Magnetism: ferrimagnetic, with a net moment of 0.01 μB per formula unit (μ₀M = 0.002 T). Spins are opposed in all of the Ni2–Ni4 pairs at 2.49 Å and in all of the Ni1–Ni3 pairs at 2.54 Å. The moments within atomic spheres, whose radii are about 0.4 of each atom's shortest bond and so grow with it, are Ni1 0.96, Ni2 −0.91, Ni3 −0.55, Ni4 0.52 μB. r²SCAN gives smaller moments or none. These came from a start with parallel high spins in r²SCAN0, which ended 26 meV per atom below its run from r²SCAN's state, before any atom moved. Opposed spins of that size weren't tried, so they may lie lower.", "r²SCAN had relaxed the crystal to 12.00 Å³ per atom.", "Band gap (r²SCAN0): none, so it is a metal."]}, "run_times": {"this_calculation": ["r²SCAN single point, 7 runs (16 atoms): from 8 s (75 k-points) to 42 s (168 k-points, light settings) on 4 vCPUs, summing to 2.9 min.", "r²SCAN single point, 4 runs (16 atoms, 440 k-points): from 16 s to 55 s (spin-polarised) on 16 vCPUs, summing to 2.3 min.", "r²SCAN relaxation (16 atoms, 192 k-points, 6 steps): 18 s on 16 vCPUs (AMD EPYC).", "r²SCAN0 single point (16 atoms, 75 k-points): 6.2 min on 16 vCPUs (Intel Xeon).", "r²SCAN0 single point, 2 runs (16 atoms, 75 k-points, spin-polarised): 30 to 42 min each on 32 vCPUs (AMD EPYC).", "r²SCAN0 relaxation (16 atoms, 75 k-points, spin-polarised, 6 steps): 72 min on 32 vCPUs (AMD EPYC).", "r²SCAN0 relaxation (16 atoms, 75 k-points, 5 steps): 12 min on 16 vCPUs (AMD EPYC).", "Together these used 83 vCPU-hours."]}}